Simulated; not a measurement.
{"formula": "Hf4BTe5", "space_group": "C2/m", "property": "plasma frequency and Fermi velocity", "method": {"name": "r²SCAN+rVV10", "program": "The DFT code and BoltzTraP2 26.3.1", "known_error": "In our tests on 28 metals, its plasma frequencies missed the measured ones by 13% in the median and were mostly too high, most of all in the magnets Fe and FeSn, at 1.7 and 2.6 times the measured."}, "notes": ["BoltzTraP2 interpolated the bands from 4978 irreducible k-points. The sums over the Fermi surface are at 300 K, without spin–orbit coupling. The plasma frequency is Drude's, unscreened. All electrons are taken to have one mean free path λ, which isn't calculated. Correlations that make electrons heavier are left out."], "structure": {"cell": {"a": 17.276, "b": 3.728, "c": 7.893, "beta": 102.22}, "sites": [["Hf", "4i", 0.1408, 0, 0.0696], ["Hf", "4i", 0.4989, 0, 0.2063], ["B", "2a", 0, 0, 0], ["Te", "2c", 0, 0, 0.5], ["Te", "4i", 0.3281, 0, 0.1826], ["Te", "4i", 0.334, 0, 0.6549]], "relaxed_in": "r²SCAN+rVV10", "starting_structure": "a calculated one from the Alexandria database"}, "values": {"plasma_frequency_eV": 2.42, "rms_fermi_velocity_1e5_m_per_s": 4.11, "resistivity_times_mean_free_path_1e-16_ohm_m2": 36.2, "lowest_plasma_frequency_eV": 1.57, "highest_plasma_frequency_eV": 3.25, "resistivity_times_mean_free_path_along_best_axis_1e-16_ohm_m2": 20.9, "resistivity_times_mean_free_path_along_worst_axis_1e-16_ohm_m2": 77.6}, "ground_state": {"method": "r²SCAN+rVV10", "program": "dft", "energy_above_hull_meV_per_atom": 63, "magnetic_order": "none"}, "notes_on_the_results": {"notes": ["The plasma frequency is 3.25 eV along b, 2.13 at 9° from c and 1.57 at 9° from the normal to the bc plane, with a root mean square of 2.42. On their own k-mesh, these sums have 0.33 states per eV and atom at the Fermi level.", "The resistivity times λ is 20.9 × 10⁻¹⁶ Ω m² along b, 45.1 at 9° from c and 77.6 at 9° from the normal to the bc plane, with a harmonic mean of 36.2."]}, "run_times": {"this_property": ["r²SCAN+rVV10 single point with band energies, 12 runs (10 atoms, 192 k-points): from 13 s (bands at 104 k-points) to 81 s (bands at 1,660 k-points) on 16 vCPUs, summing to 6.8 min.", "BoltzTraP2, band interpolation and Boltzmann transport, 4 runs (10 atoms, 5 bands): from 3 s (104 irreducible k-points) to 21 s (1,968 irreducible k-points) on 4 vCPUs (AMD EPYC), summing to 33 s.", "BoltzTraP2, band interpolation and Boltzmann transport (10 atoms, 5 bands, 4,978 irreducible k-points): 55 s on 32 vCPUs (AMD EPYC).", "Together these used 2.3 vCPU-hours."]}}